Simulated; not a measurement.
{"formula": "Ca2P", "space_group": "I4/mmm", "property": "relaxed structure and formation energy", "method": {"name": "r²SCAN+rVV10", "program": "dft"}, "notes": ["A learned potential took the relaxation's first steps, and DFT finished it. No distortion of lower symmetry was looked for, except any that an order of spins or orbitals brings, so the crystal may be unstable against one.", "The hull is built from a list of measured and predicted phases of these elements, in the same method. Most of those were relaxed by a learned potential and then loosely by DFT, which in a few left the potential's cell as it was.", "A label such as Ca1 counts that element's sites, in the structure's order.", "The formation energy is relative to fcc Ca and black P (measured enthalpies usually start from red P or else from white P, which lies higher).", "Our list of phases has no other structure of this formula, so none was compared."], "caution": "Some of these results are doubtful; see the notes after them.", "structure": {"cell": {"a": 4.442, "c": 15.423}, "sites": [["Ca", "4c", 0, 0.5, 0], ["Ca", "4e", 0, 0, 0.1802], ["P", "4e", 0, 0, 0.3661]], "relaxed_in": "r²SCAN+rVV10", "before_relaxation": {"source": "a calculated one from the Open Quantum Materials Database", "space_group": "I4/mmm", "cell": {"a": 4.469, "c": 15.477}, "sites": [["Ca", "4c", 0, 0.5, 0], ["Ca", "4e", 0, 0, 0.1808], ["P", "4e", 0, 0, 0.3663]]}}, "values": {"formation_energy_eV_per_atom": -1.066, "energy_above_hull_meV_per_atom": 71, "cohesive_energy_eV_per_atom": 3.72, "band_gap_eV": 0.0, "states_at_fermi_level_per_eV_per_atom": 0.25, "unenhanced_sommerfeld_coefficient_mJ_per_K2_per_mol_of_atoms": 0.59, "density_g_per_cm3": 2.43, "volume_Å3_per_atom": 25.36, "magnetic_order": "none", "dimensions_of_bonding": 3, "is_polar": false, "nearest_neighbours_Å": {"Ca–P": 2.87}, "neighbours": {"Ca1": "4 P at 3.03 Å [CaP₄ square, angles 86 to 94°]", "Ca2": "5 P (1 at 2.87 and 4 at 3.22 Å) [CaP₅ square pyramid]", "P": "9 Ca (1 at 2.87, 4 at 3.03 and 4 at 3.22 Å)"}, "shortest_distances_of_other_pairs_Å": {"Ca–Ca": 3.14}, "lowest_mixture_of_other_formulas": [{"formula": "Ca5P3", "space_group": "P6_3/mcm", "share_of_atoms": 0.889, "formation_energy_eV_per_atom": -1.28, "structure_is_by_analogy": true}, {"formula": "Ca", "share_of_atoms": 0.111}], "energy_above_that_mixture_meV_per_atom": 71}, "notes_on_the_results": {"notes": ["The states at the Fermi level are averaged over about 0.1 eV. Its bands overlap so little that this average may be what gives it most of them, so they and the Sommerfeld coefficient are only rough.", "Through its 4 P, Ca1 shares edges with 10 Ca, and corners with 12 Ca (Ca–P–Ca 131 to 133°). Through its 5 P, Ca2 shares edges with 12 Ca, and corners with 16 Ca (Ca–P–Ca 131 to 154°).", "The relaxed crystal is itself among the listed phases, one built by analogy with a form of Ca₂As.", "No moments survive from a start with parallel spins. The first, coarse run had moments, which died in the relaxation.", "It has no gap, as the valence and conduction bands overlap, by at least 0.06 eV."], "on_the_method": {"known_error": "On compounds with a large volume per atom in our tests, it missed measured formation enthalpies by 0.06 eV per atom and volumes by 1.7% on average. Its competing phases and elements may have used any of our builds. Put on one zero, their energies agreed within 0.13 meV per atom in nine of ten, but about one magnetic run in fifty ended in another state."}}, "run_times": {"relaxation_and_ground_state": ["The learned potential PET-MAD, first guess at the structure, which DFT may not use (6 atoms): 10 s on 4 vCPUs (Intel Xeon).", "r²SCAN+rVV10 single point, 4 runs (6 atoms): from 7 s (243 k-points, light settings) to 12 s (576 k-points) on 4 vCPUs (Intel Xeon), summing to 38 s.", "r²SCAN+rVV10 relaxation, 2 runs (6 atoms, 243 k-points, spin-polarised, 5 steps): 7 to 10 s each on 16 vCPUs.", "r²SCAN+rVV10 single point with band energies, 2 runs (6 atoms, 400 k-points): 5 s (bands at 546 k-points) and 8 s (bands at 172 k-points) on 16 vCPUs (AMD EPYC).", "r²SCAN+rVV10 single point with band energies (6 atoms, 400 k-points, bands at 17 k-points): 12 s on 4 vCPUs (Intel Xeon).", "Together these used 12 vCPU-minutes."]}}